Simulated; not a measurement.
{"formula": "MgAu3Ga", "space_group": "Pmmn", "property": "optical response and colour of a metal", "method": {"name": "r²SCAN", "program": "dft", "known_error": "In our tests on 21 metals, its reflectance near 633 nm missed the measured one by 4 percentage points in the median, but by 19 to 28 in copper, TiN and AuAl₂, and in an earlier test by 38 in VN."}, "notes": ["The spectrum is that of independent particles, without local fields or spin–orbit coupling. The free electrons' damping isn't calculated, but taken as 0.1 eV. The transitions between bands are smeared by 0.1 eV, and their lifetimes, which would smooth peaks and dips, are left out.", "A reflectance is a flat surface's at normal incidence, and the colour is that of its mirror reflection in daylight. They and ε are means over polarisations. The film is free-standing and has that mean ε, and the sunlight is AM1.5G. The sphere is far smaller than the wavelength, and a value for a range is a mean over photon energy. The dip is the lowest clear local minimum from 390 to 750 nm, and its place is only rough.", "r²SCAN puts the filled d bands of Au too high, so any transitions from them begin too low, in a true metal by some tenths of an eV.", "The lowest plasmon is taken as the first energy at which ε₁ rises through zero with an ε₂ under 2, or under 5 if that zero is sharp. The strongest peak of energy loss can lie far higher. Over 8 eV ε₁ often grazes zero, so the plasmon can be many eV wide, and another zero could have counted. Its energy hasn't been tested against measurement."], "values": {"unscreened_plasma_energy_of_free_electrons_eV": 6.71, "least_unscreened_plasma_energy_over_polarisations_eV": 5.95, "polarisation_of_plasmon_and_onset": "along c", "lowest_plasmon_eV": 11.92, "interband_onset_eV": null, "reflectance_percent": {"450 nm": 62, "550 nm": 71, "633 nm": 69, "650 nm": 68}, "permittivity_at_633_nm": {"ε1": -11, "ε2": 17}, "dip_in_reflectance": {"wavelength_nm": 700, "reflectance_percent": 67}, "interband_ε2": {"0.5 eV": 80, "0.75 eV": 43, "1 eV": 26, "1.25 eV": 18, "1.5 eV": 13, "2 eV": 16, "3 eV": 8.4, "5 eV": 4.2}, "plasmonic_quality_−ε1/ε2_at_633_nm": 0.66, "colour_CIELAB": {"L*": 87, "a*": -3, "b*": 6, "C*": 7}, "sunlight_absorbed_by_an_opaque_piece_percent": 26, "daylight_through_a_10_nm_film_percent": 28, "width_of_hyperbolic_range_eV": 0.0, "absorption_of_a_small_sphere_in_water_um2_per_um3": {"400 to 700 nm": 21, "700 to 1350 nm": 4.2}, "mean_interband_ε2_from_800_to_2500_nm": 32}, "structure": {"origin_choice": 2, "cell": {"a": 4.471, "b": 5.666, "c": 7.201}, "sites": [["Mg", "2a", 0.25, 0.25, 0.1408], ["Au", "2b", 0.25, 0.75, 0.0782], ["Au", "4e", 0.25, 0.0044, 0.7251], ["Ga", "2b", 0.25, 0.75, 0.4304]], "relaxed_in": "r²SCAN", "starting_structure": "a calculated one from the Alexandria database"}, "ground_state": {"method": "r²SCAN", "program": "dft", "energy_above_hull_meV_per_atom": 66, "magnetic_order": "none"}, "notes_on_the_results": {"notes": ["The free electrons' plasma energy is 6.71 eV (6.8 along a, 6.0 along b and 7.3 along c). The plasmon is given for light polarised along c, where the crystal conducts best. That polarisation's ε₁ first rises through zero at 8.62 eV, but with an ε₂ of 2.7 that is too damped to count as a plasmon. With such a loss a zero counts only if its width is under a fifth of its energy, and this one's width is more than that energy. The lowest zero that is sharp, or has little loss, is the plasmon at 11.92 eV.", "For light polarised along c, the ε₂ of the transitions between bands is already over 1 at 0.3 eV, the lowest energy that is looked at, so no onset is given. A clear window, in which it stays under 1 just above the plasmon, is looked for only where the plasmon lies under 5 eV.", "At 633 nm, by axis, ε is −13 + 17i along a, 0.18 + 22i along b and −20 + 11i along c. Depending on the polarisation, it reflects 69% along a, 55% along b and 82% along c, a contrast of 27 points.", "The absorption of a small sphere of it in water has no strong, clear peak between 0.5 and 5 eV, but rises to 111 μm² per μm³ by 5 eV. The sphere's plasmon needs ε₁ near −3.5 and a small ε₂.", "From 6.83 eV to 7.32 eV, ε₁ is negative for one polarisation and positive for another, and that is the widest of several such stretches. But to count as hyperbolic it has to be larger in size than ε₂ in both, and no such range is 0.05 eV wide. Within that stretch it comes nearest at 7.08 eV, where ε is 0.15 + 3.5i along a, −0.48 + 3.2i along b and −0.13 + 3.4i along c."]}, "run_times": {"this_property": ["r²SCAN single point with independent-particle optics (10 atoms, 320 k-points, 160-point k-mesh for the optics, 136 bands, k·p interpolation between the k-points): 1.8 min on 4 vCPUs (AMD EPYC)."]}}